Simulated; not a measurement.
{"formula": "PdCu3N", "space_group": "Pm-3m", "property": "surface energy and work function", "of": {"face": "(1 1 0)", "terminations": ["PdCuN, with 2 Cu at 1.36 Å beneath it as cut", "2 Cu, with PdCuN at 1.36 Å beneath it as cut"]}, "method": {"name": "r²SCAN on a slab", "program": "dft", "known_error": "In our r²SCAN tests, work functions were 0.2 eV too low on average and up to 0.7 (37 faces of 16 crystals), and five elements' mean surface energies within 21% of measurement; compounds' are untested."}, "notes": ["The surface stress is rough: in our test on one face of a metal, it went from 0.8 to 1.9 N/m with the mesh and the thickness.", "The cut breaks 28.7 Cu–Cu (2.72 Å), 28.7 Pd–Cu (2.72 Å) and 9.6 Cu–N (1.92 Å) bonds per nm², for the two new faces together.", "The slab's two sides differ, so its energy and stress are their means, and any pair of numbers is in the order of the terminations.", "The slab is bare and stoichiometric. A learned potential (PET-OMat) chose its cut and starting positions, from which r²SCAN relaxed it, with its middle held. A reconstruction may have been missed, and no other thickness was tried."], "caution": "The crystal's structure or ground state is in some doubt; see the notes after the results.", "values": {"mean_surface_energy_J_per_m2": 1.67, "work_function_eV": [5.12, 4.55], "mean_tensile_surface_stress_averaged_over_directions_N_per_m": 1.5, "outer_atoms_move_out_from_slab_middle_A": [{"Pd": -0.19, "Cu": -0.01, "N": -0.04}, {"Cu": -0.16}]}, "structure": {"cell": {"a": 3.843}, "sites": [["Pd", "1a", 0, 0, 0], ["Cu", "3c", 0, 0.5, 0.5], ["N", "1b", 0.5, 0.5, 0.5]], "relaxed_in": "r²SCAN", "starting_structure": "a calculated one from the Open Quantum Materials Database", "slab": {"atoms": 30, "thickness_A": 16.3, "surface_cell": {"a": 3.84, "b": 5.44, "gamma": 90.0}}}, "ground_state": {"method": "r²SCAN", "program": "dft", "energy_above_hull_meV_per_atom": 131, "magnetic_order": "none"}, "notes_on_the_results": {"notes": ["Another cut of this face gives 1.68 J/m².", "The remaining notes are on the crystal's structure and ground state.", "The ground state's bands, in r²SCAN, touch or overlap only slightly, and that functional can close a real gap."]}, "run_times": {"this_property": ["The learned potential PET-OMat, first guess at the structure, which DFT may not use (5 atoms): 10 s on 4 vCPUs (AMD EPYC).", "The learned potential PET-OMat, screening and relaxations of candidate slabs, 3 runs (at most 112 atoms): from 36 s (1 face) to 2.3 min (7 faces) on 16 vCPUs, summing to 3.6 min.", "r²SCAN relaxation in a fixed cell, 5 runs (cell with vacuum): from 18 s (20 atoms, 100 k-points, 4 steps) to 84 s (60 atoms, 28 k-points, 5 steps) on 16 vCPUs (AMD EPYC), summing to 3.8 min.", "r²SCAN single point, 7 runs: from 18 s (10 atoms, 1,920 k-points) to 1.9 min (60 atoms, 80 k-points, cell with vacuum) on 16 vCPUs (AMD EPYC), summing to 5.5 min.", "r²SCAN single point, 3 runs (5 atoms): from 14 s (3,825 k-points) to 32 s (3,600 k-points) on 4 vCPUs (AMD EPYC), summing to 61 s.", "Together these used 3.5 vCPU-hours.", "These runs were for 5 cuts of its faces together."]}}